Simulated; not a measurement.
{"material": "GaN with Y on 8.33% of the cation sites, as a (0001) film at +1% biaxial strain", "wanted": "its permittivity, stiffness and piezoelectric constants", "series": ["GaN with 4 X on cation sites, in a cell of 48 formula units, as a film at +1% strain: the element X changes", "Wurtzites with 4 Y on cation sites, in a cell of 48 formula units, as a film at +1% strain: the host changes", "GaN with 4 Y on cation sites, in a cell of 48 formula units, as a film: the strain changes", "GaN with n Y on cation sites, in a cell of 48 formula units, as a film at +1% strain: the number n changes"], "method": "Plane-wave PAW DFT in our DFT code, at 0 K, in a neutral periodic cell of 48 formula units, Ga44Y4N48, with a smooth cutoff centred at 570 eV (510 in HSE06). Structures were searched with the learned potential PET-MAD, and relaxed on the forces of r²SCAN+rVV10. The cations are in one fixed quasi-random arrangement. The film is a bulk cell with no surfaces, whose plane is held at this strain from the same composition's stress-free wurtzite phase (positive is tensile). Its height is free. Values in r²SCAN, PBEsol and LDA are each relaxed again in that functional, on its own lattice. Gaps are between the last filled and the first empty level on four k-points that include Γ, after a search for lower electronic states, and HSE06's are on the r²SCAN+rVV10 structures. Optical permittivities and Born charges are by perturbation theory, on k-points that our DFT code refines. The ions' harmonic response, the stiffness and the Berry phases are by finite differences on a shifted 2×2×2 k-mesh.", "definitions": "Permittivities are relative and at fixed strain, stiffnesses are at fixed field, and piezoelectric constants are the proper ones. All are those of one domain, with no part from moving walls, hopping defects or a change of phase. Axis 3 is c, from a cation to the anion that it bonds along c, and the tensors are averaged about it. d33f = e33/C33 and e31f = e31 − e33·C13/C33 are a clamped film's, kt² = e33²/(e33² + ε₀·ε33·C33), and the sound speed is the longitudinal one at open circuit. Stiffnesses are the slopes of the stress in the strained state, and C13 is that of σ3. The effective polar frequency is that at which one vibration with all the Born charges' strength would give the ions' part of the permittivity. The shifts are means along axis 3, for a field or a strain along it, and linearity is tested only there. Coordinations are Hoppe's effective ones.", "known_errors": ["Mean errors of r²SCAN+rVV10 against measurements at room temperature, with marks that were set beforehand: undoped wurtzites' stiffness, 5% on 15 values (mark 10%); undoped wurtzites' piezoelectric constants, 17% on 6 values (mark 20%); undoped wurtzites' static permittivity, 8% on 5 values (mark 15%); d33 in wurtzite alloys other than AlScN, 57% on 4 values (mark 30%), which misses; their gain in d33, 37% on 6 changes with doping (mark 50%); wurtzites' optical permittivity, 12% on 11 values (mark 10%) and 37% on 5 changes with doping (mark 50%), which misses.", "For GaN alone, the sizes were off by these amounts: static permittivity +0 to +1% (2 values); stiffness −2 to +5% (5 values); optical permittivity +1% (1 value).", "Most alloys' measured values are films' or resonators', and laboratories differ by up to about half, so that error may not all be the method's. Strained films, GaN's piezoelectric constants and hosts other than AlN, GaN and ZnO weren't checked against measurements.", "Against denser k-meshes, in three alloys, the semilocal permittivities, stiffnesses and e33 moved by 0.2% at most, and the shears' e by under 2%.", "In 8 polar cells VASP, along our DFT code's patterns of shifts, differed on average by 12.6% in the ions' part of ε33, 1.2% in e33 and 0.3% in C33.", "In 12 nitride alloys, the standard deviation between two or three quasi-random arrangements was 0 to 8% in e33, 1 to 12% in d33f and 0 to 5% in ε33."], "phases": {"wurtzite": {"static_permittivity_33": {"r²SCAN+rVV10": 11.82, "r²SCAN": 11.9, "PBEsol": 12.56, "LDA": 12.06}, "static_permittivity_11": {"r²SCAN+rVV10": 10.41, "r²SCAN": 10.5, "PBEsol": 11.0, "LDA": 10.59}, "optical_permittivity_33": {"r²SCAN+rVV10": 5.74, "r²SCAN": 5.73, "PBEsol": 6.27, "LDA": 6.07}, "optical_permittivity_11": {"r²SCAN+rVV10": 5.66, "r²SCAN": 5.65, "PBEsol": 6.16, "LDA": 5.98}, "e33_C_per_m2": {"r²SCAN+rVV10": 1.28, "r²SCAN": 1.21, "PBEsol": 1.26, "LDA": 1.34}, "e31_C_per_m2": {"r²SCAN+rVV10": -0.43, "r²SCAN": -0.39, "PBEsol": -0.42, "LDA": -0.46}, "e15_C_per_m2": {"r²SCAN+rVV10": -0.26, "r²SCAN": -0.23, "PBEsol": -0.25, "LDA": -0.28}, "d33f_pm_per_V": {"r²SCAN+rVV10": 4.03, "r²SCAN": 3.87, "PBEsol": 4.24, "LDA": 4.21}, "e31f_C_per_m2": {"r²SCAN+rVV10": -0.85, "r²SCAN": -0.78, "PBEsol": -0.83, "LDA": -0.91}, "thickness_coupling_kt2_percent": {"r²SCAN+rVV10": 4.7, "r²SCAN": 4.3, "PBEsol": 4.6, "LDA": 5.0}, "C33_GPa": {"r²SCAN+rVV10": 317, "r²SCAN": 314, "PBEsol": 298, "LDA": 318}, "C11_GPa": {"r²SCAN+rVV10": 308, "r²SCAN": 305, "PBEsol": 292, "LDA": 311}, "C12_GPa": {"r²SCAN+rVV10": 124, "r²SCAN": 119, "PBEsol": 116, "LDA": 126}, "C13_GPa": {"r²SCAN+rVV10": 104, "r²SCAN": 100, "PBEsol": 99, "LDA": 107}, "C44_GPa": {"r²SCAN+rVV10": 89, "r²SCAN": 90, "PBEsol": 84, "LDA": 88}, "sound_speed_along_c_km_per_s": {"r²SCAN+rVV10": 7.49, "r²SCAN": 7.46, "PBEsol": 7.27, "LDA": 7.42}, "gap_eV": {"r²SCAN+rVV10": 2.2, "r²SCAN": 2.2, "PBEsol": 1.76, "LDA": 1.98, "HSE06": 3.06}, "lattice_constants_A": {"r²SCAN+rVV10": [3.264, 5.177], "r²SCAN": [3.271, 5.188], "PBEsol": [3.268, 5.184], "LDA": [3.238, 5.138]}, "what_explains_them_in_r²SCAN+rVV10": {"c_over_a": 1.586, "mean_u": 0.3825, "least_and_most_buckling_of_a_column_A": [0.46, 0.66], "volume_per_cation_site_A3": 23.88, "density_g_per_cm3": 5.934, "by_element": {"Ga": {"coordination": 4.0, "bond_A": 1.961, "bader_charge_e": 1.65, "born_charge_11_33_e": [2.67, 2.78], "shift_against_N_pm_per_MV_per_cm": 0.25, "shift_against_N_pm_per_percent_of_strain": 0.86}, "Y": {"coordination": 4.0, "bond_A": 2.212, "bader_charge_e": 2.01, "born_charge_11_33_e": [3.19, 3.52], "shift_against_N_pm_per_MV_per_cm": 0.53, "shift_against_N_pm_per_percent_of_strain": 3.29}, "N": {"coordination": 3.9, "bond_A": 1.97, "bader_charge_e": -1.68, "born_charge_11_33_e": [-2.71, -2.84]}}, "mean_stress_in_the_plane_GPa": 3.7, "effective_polar_frequency_11_33_per_cm": [522, 484], "ions'_part_of_the_permittivity_33": {"linear": 6.08, "between fields of ±1 MV/cm": 6.08}, "with_the_ions_clamped": {"e33_C_per_m2": -0.82, "C33_GPa": 410}, "ions'_part_of_e33_C_per_m2": {"linear": 2.1, "between strains of ±0.5%": 2.1}}}}, "changes": {"from": "GaN with Y on 8.33% of the cation sites, as a (0001) film at 0% biaxial strain", "the wurtzite phase's static permittivity along c": {"r²SCAN+rVV10": 0.25, "r²SCAN": 0.23, "PBEsol": 0.3, "LDA": 0.28, "methods_agree_on_the_sign": "yes"}, "the wurtzite phase's e33, in C/m²": {"r²SCAN+rVV10": 0.15, "r²SCAN": 0.15, "PBEsol": 0.16, "LDA": 0.16, "methods_agree_on_the_sign": "yes"}, "the wurtzite phase's d33 with its plane clamped, in pm/V": {"r²SCAN+rVV10": 0.64, "r²SCAN": 0.64, "PBEsol": 0.73, "LDA": 0.69, "methods_agree_on_the_sign": "yes"}, "the wurtzite phase's thickness coupling kt², in %": {"r²SCAN+rVV10": 1.1, "r²SCAN": 1.1, "PBEsol": 1.2, "LDA": 1.2, "methods_agree_on_the_sign": "yes"}, "the wurtzite phase's C33, in GPa": {"r²SCAN+rVV10": -16, "r²SCAN": -15, "PBEsol": -15, "LDA": -16, "methods_agree_on_the_sign": "yes"}}, "r²SCAN+rVV10_structure_of_the_wurtzite_phase": {"cell_A": [[9.792, 0.0, 0.0], [0.0, 11.306, 0.0], [0.0, 0.0, 10.353]], "fractional_positions": {"Ga": "0.9992 0.0022 0.0002; 0.1651 0.2505 0.9987; 0.0015 0.1667 0.2513; 0.1566 0.4143 0.2470; 0.9936 0.9996 0.5013; 0.1599 0.2519 0.5014; 0.9998 0.1674 0.7500; 0.1635 0.4191 0.7533; 0.9983 0.5006 0.0001; 0.1644 0.7495 0.9999; 0.0028 0.6675 0.2512; 0.1585 0.9154 0.2465; 0.9929 0.4979 0.5017; 0.1581 0.7540 0.5015; 0.0004 0.6655 0.7499; 0.1630 0.9164 0.7559; 0.3321 0.0003 0.0040; 0.5003 0.2471 0.0046; 0.3295 0.1728 0.2479; 0.5074 0.4069 0.2515; 0.5068 0.2441 0.4971; 0.3310 0.1601 0.7537; 0.3316 0.5014 0.0105; 0.4949 0.7531 0.9950; 0.3285 0.6800 0.2487; 0.5025 0.9202 0.2463; 0.5067 0.7536 0.5062; 0.3274 0.6700 0.7516; 0.5005 0.9172 0.7544; 0.6686 0.0003 0.9998; 0.8342 0.2486 0.0005; 0.6702 0.1635 0.2501; 0.8363 0.4097 0.2512; 0.6749 0.9974 0.5003; 0.8336 0.2486 0.5004; 0.6691 0.1591 0.7499; 0.8391 0.4158 0.7518; 0.6685 0.4943 0.0016; 0.8400 0.7538 0.9979; 0.8390 0.9209 0.2505; 0.6783 0.4998 0.5039; 0.8348 0.7504 0.5046; 0.6725 0.6701 0.7538; 0.8362 0.9174 0.7511", "Y": "0.3328 0.9991 0.4894; 0.4998 0.4126 0.7452; 0.3282 0.5045 0.4755; 0.6667 0.6684 0.2412", "N": "0.0003 0.0050 0.1880; 0.1638 0.2512 0.1865; 0.9982 0.1638 0.4414; 0.1399 0.4078 0.4324; 0.0003 0.0018 0.6915; 0.1674 0.2507 0.6926; 0.0000 0.1672 0.9389; 0.1664 0.4179 0.9448; 0.9958 0.5018 0.1885; 0.1628 0.7504 0.1875; 0.9978 0.6631 0.4418; 0.1421 0.9106 0.4326; 0.0001 0.4994 0.6914; 0.1625 0.7534 0.6916; 0.0007 0.6655 0.9383; 0.1650 0.9167 0.9455; 0.3298 0.0031 0.1988; 0.5013 0.2434 0.1922; 0.3307 0.1891 0.4336; 0.5232 0.4080 0.4444; 0.3298 0.9948 0.7043; 0.4999 0.2244 0.6838; 0.3325 0.1668 0.9439; 0.4962 0.4157 0.9590; 0.3334 0.5019 0.2075; 0.4813 0.7626 0.1794; 0.3330 0.6972 0.4359; 0.5243 0.9100 0.4329; 0.3154 0.5099 0.6900; 0.5003 0.7500 0.6970; 0.3306 0.6661 0.9419; 0.5004 0.9199 0.9427; 0.6703 0.9995 0.1880; 0.8361 0.2459 0.1901; 0.6719 0.1615 0.4389; 0.8343 0.4130 0.4400; 0.6696 0.9949 0.6907; 0.8323 0.2492 0.6905; 0.6672 0.1667 0.9402; 0.8349 0.4142 0.9404; 0.6705 0.4799 0.1873; 0.8541 0.7617 0.1842; 0.6690 0.6652 0.4553; 0.8349 0.9142 0.4402; 0.6870 0.5089 0.6915; 0.8373 0.7529 0.6941; 0.6679 0.6668 0.9490; 0.8345 0.9189 0.9392"}}, "run_times": ["one phase's search with PET-MAD, and its r²SCAN+rVV10 relaxations in our DFT code (96 atoms): 141 s on 4 vCPUs (AMD EPYC).", "one phase's search with PET-MAD, and its r²SCAN+rVV10 relaxations in our DFT code (96 atoms): 112 s on 8 vCPUs (AMD EPYC).", "one phase's r²SCAN+rVV10 relaxations in our DFT code as a clamped film, with starts and steps from PET-MAD (96 atoms): 105 s on 8 vCPUs (AMD EPYC).", "r²SCAN+rVV10 relaxations and responses to fields and strains, for 1 phase, in our DFT code (96 atoms): 7,239 s on 16 vCPUs (Intel Xeon).", "the phases relaxed again in r²SCAN, in our DFT code, with steps from PET-MAD (96 atoms): 305 s on 8 vCPUs (Intel Xeon).", "r²SCAN relaxations and responses to fields and strains, for 1 phase, in our DFT code (96 atoms): 5,610 s on 16 vCPUs (AMD EPYC 9755).", "the phases relaxed again in PBEsol, in our DFT code, with steps from PET-MAD (96 atoms): 264 s on 8 vCPUs (Intel Xeon).", "PBEsol relaxations and responses to fields and strains, for 1 phase, in our DFT code (96 atoms): 2,456 s on 16 vCPUs (AMD EPYC).", "the phases relaxed again in LDA, in our DFT code, with steps from PET-MAD (96 atoms): 68 s on 8 vCPUs (Intel Xeon).", "LDA relaxations and responses to fields and strains, for 1 phase, in our DFT code (96 atoms): 2,279 s on 16 vCPUs (AMD EPYC).", "HSE06 single points in our DFT code, with a search for lower electronic states (96 atoms): 13 s on one H100."]}